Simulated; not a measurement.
{"formula": "TiIr6Ga5", "space_group": "Immm", "property": "optical response and colour of a metal", "method": {"name": "r²SCAN", "program": "dft", "known_error": "In our tests on 21 metals, its reflectance near 633 nm missed the measured one by 4 percentage points in the median, but by 19 to 28 in copper, TiN and AuAl₂, and in an earlier test by 38 in VN."}, "notes": ["The spectrum is that of independent particles, without local fields or spin–orbit coupling. The free electrons' damping isn't calculated, but taken as 0.1 eV. The transitions between bands are smeared by 0.1 eV, and their lifetimes, which would smooth peaks and dips, are left out.", "A reflectance is a flat surface's at normal incidence, and the colour is that of its mirror reflection in daylight. They and ε are means over polarisations. The film is free-standing and has that mean ε, and the sunlight is AM1.5G. The sphere is far smaller than the wavelength, and a value for a range is a mean over photon energy.", "The lowest plasmon is taken as the first energy at which ε₁ rises through zero with an ε₂ under 2, or under 5 if that zero is sharp. The strongest peak of energy loss can lie far higher. Over 8 eV ε₁ often grazes zero, so the plasmon can be many eV wide, and another zero could have counted. Its energy hasn't been tested against measurement."], "values": {"unscreened_plasma_energy_of_free_electrons_eV": 4.18, "least_unscreened_plasma_energy_over_polarisations_eV": 2.81, "polarisation_of_plasmon_and_onset": "along b", "lowest_plasmon_eV": 20.56, "interband_onset_eV": null, "reflectance_percent": {"450 nm": 49, "550 nm": 51, "633 nm": 50, "650 nm": 51}, "permittivity_at_633_nm": {"ε1": 8.9, "ε2": 18}, "interband_ε2": {"0.5 eV": 39, "0.75 eV": 27, "1 eV": 25, "1.25 eV": 24, "1.5 eV": 19, "2 eV": 18, "3 eV": 17, "5 eV": 8.8}, "colour_CIELAB": {"L*": 77, "a*": -2, "b*": 1, "C*": 2}, "sunlight_absorbed_by_an_opaque_piece_percent": 46, "daylight_through_a_10_nm_film_percent": 22, "width_of_hyperbolic_range_eV": 0.0, "absorption_of_a_small_sphere_in_water_um2_per_um3": {"400 to 700 nm": 12, "700 to 1350 nm": 4.4}, "mean_interband_ε2_from_800_to_2500_nm": 26}, "structure": {"cell": {"a": 4.132, "b": 6.578, "c": 12.385}, "sites": [["Ti", "2a", 0, 0, 0], ["Ir", "4h", 0, 0.2428, 0.5], ["Ir", "8l", 0, 0.252, 0.1676], ["Ga", "2d", 0.5, 0, 0.5], ["Ga", "4i", 0, 0, 0.3316], ["Ga", "4j", 0.5, 0, 0.1616]], "relaxed_in": "r²SCAN", "starting_structure": "a calculated one from the Alexandria database"}, "ground_state": {"method": "r²SCAN", "program": "dft", "energy_above_hull_meV_per_atom": 34, "magnetic_order": "none"}, "notes_on_the_results": {"notes": ["The free electrons' plasma energy is 4.18 eV (3.2 along a, 5.8 along b and 2.8 along c). The plasmon is given for light polarised along b, where the crystal conducts best. That polarisation's ε₁ first rises through zero at 2.15 eV, but with an ε₂ of 16 that is too damped to count as a plasmon. The lowest zero that is sharp, or has little loss, is the plasmon at 20.56 eV.", "For light polarised along b, the ε₂ of the transitions between bands is already over 1 at 0.3 eV, the lowest energy that is looked at, so no onset is given. A clear window, in which it stays under 1 just above the plasmon, is looked for only where the plasmon lies under 5 eV.", "At 633 nm, by axis, ε is 15 + 17i along a, −3.3 + 16i along b and 15 + 22i along c. Depending on the polarisation, it reflects 46% along a, 55% along b and 50% along c, a contrast of 8 points by the unrounded values.", "The absorption of a small sphere of it in water has no strong, clear peak between 0.5 and 5 eV, but rises to 52 μm² per μm³ by 5 eV. The sphere's plasmon needs ε₁ near −3.5 and a small ε₂.", "From 0.61 eV to 2.14 eV, ε₁ is negative for one polarisation and positive for another, and that is the widest of several such stretches. But to count as hyperbolic it has to be larger in size than ε₂ in both, and no such range is 0.05 eV wide. Within that stretch it comes nearest at 0.88 eV, where ε is 8.2 + 19i along a, −38 + 42i along b and 17 + 20i along c."]}, "run_times": {"this_property": ["r²SCAN single point with independent-particle optics (12 atoms, 432 k-points, 180 bands, k·p interpolation between the k-points): 5.9 min on 4 vCPUs (Intel Xeon)."]}}